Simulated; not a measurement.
{"formula": "Tb2NiMnO6", "space_group": "P2_1/c", "property": "relaxed structure and formation energy", "method": {"name": "r²SCAN+U (U = 2.4 eV on Ni and 1.7 eV on Mn)", "program": "our DFT code", "known_error": "On oxides and halides with a U in our tests, it missed measured formation enthalpies by 0.03 eV per atom and volumes by 1% on average. Its competing phases and elements may have used any of our builds. Put on one zero, their energies agreed within 0.13 meV per atom in nine of ten, but about one magnetic run in fifty ended in another state."}, "notes": ["A learned potential took the relaxation's first steps, and DFT finished it. No distortion of lower symmetry was looked for, except any that an order of spins or orbitals brings, so the crystal may be unstable against one.", "The hull is built from a list of measured and predicted phases of these elements, in the same method. Most of those were relaxed by a learned potential and then loosely by DFT, which in a few left the potential's cell as it was.", "The energies of the metals with a U, and of O₂, F₂ and Cl₂, each have a shift that is fitted to measured formation enthalpies.", "A label such as O1 counts that element's sites, in the structure's order.", "Our list of phases has no other structure of this formula, so none was compared.", "Tb is calculated as trivalent, with its 4f electrons held in the core, so their moment and levels are left out. Its PAW file is pslibrary's, regenerated with an added f projector that was set by agreement with VASP.", "Holding 4f in the core leaves false steps in formation energy from one lanthanide to the next. In our tests against measurement, and relative to La₂O₃, the sesquioxides in plain r²SCAN are bound too weakly by 0.4 eV for each Pr, 0.25 for Nd and 0.1 for Sm, and too strongly by up to 0.1 for Tb to Er and 0.2 for Tm. Gd's and Lu's, with 4f in the valence, are 0.15 and 0.2 too weak on that scale. The steps are smaller in alloys. The energy above the hull mostly cancels these steps. A frozen 4f shell overstates the lanthanides' contraction. In our r²SCAN tests against measured cells, insulators' volumes were typically 2% too large with Pr or Nd and 1 to 2% too small with Dy to Tm, against 0.5% too large with Y, La or Lu. Tb's filled 4f level can really lie above the anions' bands, and narrow the gap greatly. Tb₂O₃'s measured optical gap is 3.8 eV (quoted by Gillen et al., arXiv:1208.0503), while in our test HSE06 gave 5.1 with Tb's 4f shell frozen.", "In our tests on oxides, the gap in r²SCAN with a U missed measured ones by 0.5 eV on average, and was about as often too wide as too narrow.", "r²SCAN+U can choose the wrong magnetic order, or give one to a crystal that really has none."], "values": {"formation_energy_eV_per_atom": -2.887, "energy_above_hull_meV_per_atom": 0, "band_gap_eV": 2.09, "gap_is_direct": false, "least_direct_gap_eV": 2.34, "density_g_per_cm3": 8.03, "volume_Å3_per_atom": 10.9, "magnetic_order_without_4f_moments": "ferromagnetic", "kind_of_order_is_decided_in_this_method": true, "net_moment_without_4f_moments_μB_per_formula_unit": 5.0, "dimensions_of_bonding": 3, "is_polar": false, "nearest_neighbours_Å": {"Mn–O": 1.9, "Ni–O": 2.02, "Tb–O": 2.25}, "neighbours": {"Tb": "8 O at 2.25 to 2.65 Å [1 more O at 3.11 Å]", "Ni": "6 O (2 at 2.02 and 4 at 2.06 Å) [NiO₆ octahedron]", "Mn": "6 O (2 at 1.90, 2 at 1.91 and 2 at 1.92 Å) [MnO₆ octahedron]", "O1": "1 Mn at 1.91 Å, 1 Ni at 2.06 Å and 3 Tb (1 at 2.29, 1 at 2.48 and 1 at 2.61 Å)", "O2": "1 Mn at 1.92 Å, 1 Ni at 2.06 Å (Mn–O–Ni 147°) and 3 Tb (1 at 2.30, 1 at 2.47 and 1 at 2.65 Å)", "O3": "1 Mn at 1.90 Å, 1 Ni at 2.02 Å and 2 Tb at 2.25 and 2.30 Å"}, "shortest_distances_of_other_pairs_Å": {"Tb–Ni": 3.03, "Tb–Mn": 3.04, "Tb–Tb": 3.68, "Ni–Mn": 3.75}, "lowest_mixture_of_other_formulas": [{"formula": "Tb4Ni3MnO12", "space_group": "P-1", "share_of_atoms": 0.5, "formation_energy_eV_per_atom": -2.707, "structure_is_by_analogy": true}, {"formula": "Tb4NiMn3O12", "space_group": "P-1", "share_of_atoms": 0.5, "formation_energy_eV_per_atom": -2.968, "structure_is_by_analogy": true}], "energy_above_that_mixture_meV_per_atom": -49}, "structure": {"cell": {"a": 5.236, "b": 5.545, "c": 9.125, "beta": 124.62}, "sites": [["Tb", "4e", 0.2307, 0.0696, 0.7491], ["Ni", "2a", 0, 0, 0], ["Mn", "2d", 0.5, 0, 0.5], ["O", "4e", 0.1543, 0.1887, 0.4501], ["O", "4e", 0.2613, 0.7093, 0.4458], ["O", "4e", 0.3601, 0.0318, 0.2581]], "relaxed_in": "r²SCAN+U (U = 2.4 eV on Ni and 1.7 eV on Mn)", "before_relaxation": {"source": "a calculated one from the Materials Project", "space_group": "P2_1/c", "cell": {"a": 5.294, "b": 5.606, "c": 9.232, "beta": 124.62}, "sites": [["Tb", "4e", 0.2302, 0.07, 0.7489], ["Ni", "2a", 0, 0, 0], ["Mn", "2d", 0.5, 0, 0.5], ["O", "4e", 0.151, 0.189, 0.4482], ["O", "4e", 0.2591, 0.7075, 0.444], ["O", "4e", 0.363, 0.0344, 0.2574]]}}, "notes_on_the_results": {"notes": ["Through its 8 O, Tb shares faces with 1 Ni and 1 Mn, edges with 4 Tb, 2 Ni and 2 Mn, and corners with 6 Tb, 1 Ni and 1 Mn. Through its 6 O, Ni shares faces with 2 Tb, edges with 4 Tb, and corners with 2 Tb and 6 Mn. Through its 6 O, Mn shares faces with 2 Tb, edges with 4 Tb, and corners with 2 Tb and 6 Ni.", "The formation energy is relative to hcp Tb (taken without spin, though weak 5d moments would lower that metal by about 20 meV per atom in r²SCAN with 4f frozen), Ni's fitted energy, Mn's fitted energy and O₂'s fitted energy.", "The relaxed crystal is itself among the listed phases, one from the Materials Project, and the Materials Project or the COD lists a sample in its space group.", "Occupations of the d shells' natural orbitals, out of 1 for each spin, with U = 1.7 eV on Mn and 2.4 eV on Ni: Ni, majority 1.00 × 2, 0.99, 0.98 × 2 and minority 0.99 × 3, 0.16, 0.15; Mn, majority 1.00, 0.99 × 2, 0.52, 0.51 and minority 0.31, 0.30, 0.14, 0.12, 0.11.", "The band gap is indirect, from the zone-boundary point k = (0.5, 0, 0) to the zone-boundary point k = (0.5, 0.5, −0.5). Both edges of the gap belong to the majority spin. The least direct gap within one spin lies at the zone-boundary point k = (0.5, 0.5, −0.5). Here k is in the reciprocal axes of the conventional cell."]}, "run_times": {"relaxation_and_ground_state": ["The learned potential PET-OMat, first guess at the structure, which DFT may not use (20 atoms): 10 s on 4 vCPUs (AMD EPYC).", "Our DFT code, r²SCAN+U single point, 26 runs: from 13 s (20 atoms, 36 k-points, spin-polarised, light settings) to 5.9 min (40 atoms, 100 k-points, spin-polarised) on 4 vCPUs, summing to 26 min.", "Our DFT code, r²SCAN+U single point (20 atoms, 200 k-points, spin-polarised): 40 s on 16 vCPUs (Intel Xeon).", "Our DFT code, r²SCAN+U relaxation, 2 runs (20 atoms, 48 k-points, spin-polarised, 5 steps): 26 to 40 s each on 4 vCPUs (Intel Xeon 6975P-C).", "Our DFT code, r²SCAN+U relaxation, 2 runs (40 atoms, 24 k-points, spin-polarised): 32 s (5 steps) and 43 s (4 steps) on 16 vCPUs (Intel Xeon).", "Our DFT code, r²SCAN+U single point with band energies, 3 runs (20 atoms, 200 k-points, spin-polarised): from 39 s (bands at 10 k-points) to 74 s (bands at 116 k-points) on 4 vCPUs (AMD EPYC 9R45), summing to 2.6 min.", "Our DFT code, r²SCAN+U single point with band energies (20 atoms, 200 k-points, bands at 55 k-points, spin-polarised): 8 s on one H100 GPU.", "Together these used 2.5 vCPU-hours and 8 s of an H100."]}}